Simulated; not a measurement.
{"formula": "ScZr2InN", "space_group": "P4/mmm", "property": "plasma frequency and Fermi velocity", "method": {"name": "r²SCAN", "program": "The DFT code and BoltzTraP2 26.3.1", "known_error": "In our tests on 28 metals, its plasma frequencies missed the measured ones by 13% in the median and were mostly too high, most of all in the magnets Fe and FeSn, at 1.7 and 2.6 times the measured."}, "notes": ["BoltzTraP2 interpolated the bands from 224 irreducible k-points. The sums over the Fermi surface are at 300 K, without spin–orbit coupling. The plasma frequency is Drude's, unscreened. All electrons are taken to have one mean free path λ, which isn't calculated. Correlations that make electrons heavier are left out."], "structure": {"cell": {"a": 4.501, "c": 4.458}, "sites": [["Sc", "1a", 0, 0, 0], ["Zr", "2e", 0, 0.5, 0.5], ["In", "1c", 0.5, 0.5, 0], ["N", "1b", 0, 0, 0.5]], "relaxed_in": "r²SCAN", "starting_structure": "a calculated one from the Alexandria database"}, "values": {"plasma_frequency_eV": 3.38, "rms_fermi_velocity_1e5_m_per_s": 3.73, "resistivity_times_mean_free_path_1e-16_ohm_m2": 17.1, "lowest_plasma_frequency_eV": 3.13, "highest_plasma_frequency_eV": 3.83, "resistivity_times_mean_free_path_along_best_axis_1e-16_ohm_m2": 13.3, "resistivity_times_mean_free_path_along_worst_axis_1e-16_ohm_m2": 20.0}, "ground_state": {"method": "r²SCAN", "program": "dft", "energy_above_hull_meV_per_atom": 63, "magnetic_order": "none"}, "notes_on_the_results": {"notes": ["The plasma frequency is 3.13 eV in the ab plane and 3.83 along c, with a root mean square of 3.38. On their own k-mesh, these sums have 0.57 states per eV and atom at the Fermi level.", "The resistivity times λ is 20.0 × 10⁻¹⁶ Ω m² in the ab plane and 13.3 along c, with a harmonic mean of 17.1."]}, "run_times": {"this_property": ["r²SCAN single point with band energies, 3 runs (5 atoms, 432 k-points): from 17 s (bands at 320 k-points) to 23 s (bands at 224 k-points) on 4 vCPUs (AMD EPYC), summing to 58 s.", "BoltzTraP2, band interpolation and Boltzmann transport, 2 runs (5 atoms, 4 bands): 4 s (96 irreducible k-points) and 5 s (224 irreducible k-points) on 4 vCPUs (AMD EPYC).", "Together these used 4.5 vCPU-minutes."]}}